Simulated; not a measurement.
{"formula": "Ca2BiZrO6", "space_group": "R3", "property": "phonon spectrum", "method": {"name": "harmonic phonons by finite displacements in r²SCAN", "program": "The DFT code for the forces and phonopy 4.13 for the interpolation, with our own scripts for the force constants and sums", "known_error": "In our tests of r²SCAN on magnetic insulators, mostly with a U, the highest optical frequency at Γ, without any longitudinal shift, was typically 1% from the measured one and at worst 35% (17 crystals), and the entropy, which lacks the spins' part, up to 22% too low (4)."}, "notes": ["The force constants are from frozen waves at 4 distinct wavevectors, on a superlattice that is at least 11 Å across.", "The sums over the modes are given whether or not the crystal survives to each temperature, and leave out anharmonicity, thermal expansion and the spins' part.", "An instability between the calculated wavevectors could be missed, as could a weak one to a uniform strain.", "The Debye temperature is that of a Debye spectrum with the same mean frequency, and can lie far from the usual one, which rests on the sound waves.", "The dispersion's lines are in the reciprocal axes of the conventional cell, and run from Γ up to the wave that doubles the primitive cell. A point with * is interpolated, which is least sure for the lowest branches, and can make a real mode imaginary. Without the LO–TO splitting, its longitudinal modes may be too low at ζ = 0, and any interpolated point is less sure.", "Wavevectors q are in the reciprocal axes of the conventional cell.", "The vibrations are calculated without spin–orbit coupling, which can shift them with such heavy atoms.", "The remaining notes are on the crystal's structure and ground state.", "r²SCAN can choose the wrong magnetic order, or give one to a crystal that really has none."], "caution": "Some of these results are doubtful; see the notes after them.", "values": {"has_imaginary_modes": false, "highest_frequency_cm-1": 664, "optical_frequencies_at_gamma_cm-1": [155, 164, 164, 200, 215, 215, 228, 228, 230, 237, 237, 274, 280, 280, 293, 322, 322, 339, 378, 378, 414, 429, 438, 438, 480, 480, 656], "frequencies_at_zone_boundary_cm-1": {"q = (1/2, 0, 1/2)": [77, 87, 102, 112, 127, 152, 197, 201, 207, 216, 231, 236, 237, 251, 266, 268, 300, 318, 327, 329, 360, 377, 387, 397, 438, 451, 462, 482, 490, 642], "q = (0, 1/2, 1)": [80, 86, 102, 118, 124, 164, 170, 186, 193, 208, 218, 232, 242, 265, 279, 290, 304, 312, 327, 351, 355, 372, 394, 402, 425, 433, 463, 497, 579, 664], "q = (0, 0, 3/2)": [90, 90, 101, 124, 124, 131, 182, 219, 219, 224, 234, 234, 260, 260, 261, 277, 277, 290, 351, 351, 369, 369, 412, 426, 434, 434, 436, 466, 466, 646]}, "dispersion_cm-1": {"(ζ, 0, 0)": {"ζ = 0": [0, 0, 0, 155, 165, 165, 200, 215, 215, 228, 228, 230, 237, 237, 274, 280, 280, 293, 322, 322, 339, 378, 378, 414, 429, 438, 438, 480, 480, 656], "ζ = 3/4*": [70, 81, 100, 129, 135, 146, 185, 191, 205, 213, 225, 238, 248, 260, 273, 282, 290, 309, 327, 345, 356, 377, 392, 414, 423, 440, 462, 482, 501, 653], "ζ = 3/2": [80, 86, 102, 118, 124, 164, 170, 186, 193, 208, 218, 232, 242, 265, 279, 290, 304, 312, 327, 351, 355, 372, 394, 402, 425, 433, 463, 497, 579, 664]}, "(ζ, ζ, 0)": {"ζ = 0": [0, 0, 0, 155, 165, 165, 200, 215, 215, 228, 228, 230, 237, 237, 274, 280, 280, 293, 322, 322, 339, 378, 378, 414, 429, 438, 438, 480, 480, 656], "ζ = 1/3*": [83, 90, 98, 119, 133, 145, 175, 187, 204, 214, 222, 238, 248, 260, 268, 282, 305, 314, 323, 345, 354, 365, 387, 401, 420, 442, 474, 502, 539, 655], "ζ = 1/2": [80, 86, 102, 118, 124, 164, 170, 186, 193, 208, 218, 232, 242, 265, 279, 290, 304, 312, 327, 351, 355, 372, 394, 402, 425, 433, 463, 497, 579, 664]}, "(0, 0, ζ)": {"ζ = 0": [0, 0, 0, 155, 165, 165, 200, 215, 215, 228, 228, 230, 237, 237, 274, 280, 280, 293, 322, 322, 339, 378, 378, 414, 429, 438, 438, 480, 480, 656], "ζ = 3/4*": [53, 62, 70, 141, 143, 151, 186, 211, 215, 230, 236, 238, 243, 251, 271, 278, 282, 293, 331, 335, 371, 375, 378, 419, 432, 436, 440, 466, 481, 650], "ζ = 3/2": [90, 90, 101, 124, 124, 131, 182, 219, 219, 224, 234, 234, 260, 260, 261, 277, 277, 290, 351, 351, 369, 369, 412, 426, 434, 434, 436, 466, 466, 646]}}, "density_of_states": {"bin_width_cm-1": 40, "percent_of_modes": [0, 3, 8, 9, 7, 14, 11, 9, 9, 8, 7, 6, 4, 1, 0, 0, 3]}, "mean_frequency_cm-1": 292, "mean_frequency_by_element_cm-1": {"Ca": 222, "Bi": 125, "Zr": 214, "O": 356}, "debye_temperature_of_the_mean_frequency_K": 560, "widest_gap_cm-1": 63, "branch_groups": [{"branches": 3, "range_cm-1": [0, 104], "kinetic_energy_percent": {"Bi": 67, "O": 13, "Ca": 12}}, {"branches": 26, "range_cm-1": [112, 579], "kinetic_energy_percent": {"O": 64, "Ca": 22, "Zr": 11}}, {"branches": 1, "range_cm-1": [642, 664], "kinetic_energy_percent": {"O": 98}}], "zero_point_energy_meV_per_atom": 54.3, "vibrational_free_energy_meV_per_atom": {"50 K": 54, "100 K": 52, "200 K": 42, "298 K": 24, "600 K": -72, "1000 K": -257}, "vibrational_entropy_J_per_K_mol_atoms": {"50 K": 1.3, "100 K": 5.2, "200 K": 14.4, "298 K": 22.0, "600 K": 37.8, "1000 K": 50.2}, "isochoric_heat_capacity_J_per_K_mol_atoms": {"50 K": 3.0, "100 K": 9.1, "200 K": 17.3, "298 K": 20.8, "600 K": 23.8, "1000 K": 24.5}, "isochoric_specific_heat_at_298_K_J_per_g_K": 0.436, "mean_on_site_force_constant_N_per_m": {"Ca": 130, "Bi": 266, "Zr": 300, "O": 135}}, "structure": {"cell": {"a": 5.75, "c": 14.775}, "sites": [["Ca", "3a", 0, 0, 0], ["Ca", "3a", 0, 0, 0.4982], ["Bi", "3a", 0, 0, 0.2203], ["Zr", "3a", 0, 0, 0.7187], ["O", "9b", 0.0596, 0.7178, 0.7833], ["O", "9b", 0.0677, 0.3693, 0.2874]], "relaxed_in": "r²SCAN", "starting_structure": "a calculated one from the Alexandria database"}, "ground_state": {"method": "r²SCAN", "program": "dft", "energy_above_hull_meV_per_atom": 67, "magnetic_order": "antiferromagnetic"}, "notes_on_the_results": {"notes": ["No Born charges could be had, so the LO–TO splitting is left out near Γ, and the top of each band of modes may be too low. So may the highest frequency, and any gap between the bands may be too wide or not be real.", "The zone's boundary is listed only where a wave doubles the cell. The softest mode there has 63% of its kinetic energy on Bi, 20% on O and 15% on Ca.", "The forces are those of its calculated antiferromagnetic order at 0 K.", "The remaining notes are on the crystal's structure and ground state.", "In r²SCAN, a gap as narrow as this crystal's is often half the real one, or less.", "By the formula's charges, its Bi has a partly filled s shell, so in the real crystal those ions may split into two valences, and have no moments. In our tests the lowest forms of BaBiO₃, SrBiO₃ and BiO₂ had two Bi sites and no moments."]}, "run_times": {"this_property": ["r²SCAN single point, 93 runs (spin-polarised): from 20 s (20 atoms, 256 k-points) to 1.8 min (40 atoms, 128 k-points) on 16 vCPUs (AMD EPYC), summing to 1.8 h.", "PBEsol single point (20 atoms, 32 k-points, spin-polarised): 12 s on 4 vCPUs (AMD EPYC).", "PBEsol single point (20 atoms, 392 k-points, spin-polarised): 38 s on 16 vCPUs (AMD EPYC).", "PBEsol relaxation (20 atoms, 196 k-points, spin-polarised, 6 steps): 24 s on 16 vCPUs (AMD EPYC).", "PBEsol single point with band energies, 2 runs (20 atoms, 392 k-points, spin-polarised): 26 s (bands at 25 k-points) and 52 s (bands at 149 k-points) on 16 vCPUs (AMD EPYC).", "phonopy, phonon spectrum and thermal properties from given force constants (10 atoms): 2 s on 4 vCPUs (AMD EPYC).", "phonopy, phonon density of states from given force constants (10 atoms): 1 s on 4 vCPUs (AMD EPYC).", "phonopy, phonon dispersion from given force constants (10 atoms): 1 s on 4 vCPUs (AMD EPYC).", "Together these used 30 vCPU-hours."]}}